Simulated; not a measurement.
{"formula": "Ca2PdGe3", "space_group": "P6/mmm", "property": "electric field gradients and quadrupole couplings", "method": {"name": "r²SCAN", "program": "our DFT code", "known_error": "In our tests on 74 crystals, 83 quadrupole couplings of various elements lay typically 10% from the measured ones, and within 25% four times in five, though small ones can be far off."}, "notes": ["The gradients are for atoms at rest. Vzz is the tensor's principal value of largest size. A coupling is the size of eQVzz/h, for the isotope's tabulated quadrupole moment Q (Stone, IAEA, INDC(NDS)-0833, 2021). A site's number counts its element's sites in the structure's order.", "The gradient at Pd is what is left of large parts that cancel. In our repeats of gradients over 0.3 × 10²¹ V/m² that passed our other checks, our DFT code's and VASP's sizes differed by over a quarter at 3 of 36 sites of Pd and 12 of 55 of Pt."], "caution": "Some of these results are doubtful; see the notes after them.", "structure": {"cell": {"a": 8.489, "c": 4.2}, "sites": [["Ca", "1a", 0, 0, 0], ["Ca", "3f", 0.5, 0, 0], ["Pd", "2d", "1/3", "2/3", 0.5], ["Ge", "6m", 0.1665, 0.333, 0.5]], "relaxed_in": "r²SCAN", "starting_structure": "a calculated one from the Open Quantum Materials Database"}, "values": {"sites": {"Ca1": {"Vzz_1e21_V_per_m2": 0.41, "asymmetry": 0.0, "Vzz_axis": "along c", "isotope": "43Ca", "quadrupole_coupling_size_MHz": 0.409, "highest_NQR_line_MHz": 0.088}, "Ca2": {"Vzz_1e21_V_per_m2": 0.9, "asymmetry": 0.13, "Vzz_axis": "at right angles to c", "isotope": "43Ca", "quadrupole_coupling_size_MHz": 0.89, "highest_NQR_line_MHz": 0.19}, "Pd": {"Vzz_1e21_V_per_m2": 13.7, "asymmetry": 0.0, "isotope": "105Pd", "quadrupole_coupling_size_MHz": 219, "highest_NQR_line_MHz": 65.6}, "Ge": {"Vzz_1e21_V_per_m2": -5.2, "asymmetry": 0.6, "isotope": "73Ge", "quadrupole_coupling_size_MHz": 24.7, "highest_NQR_line_MHz": 3.99}}}, "ground_state": {"method": "r²SCAN", "program": "our DFT code", "energy_above_hull_meV_per_atom": 0, "magnetic_order": "none"}, "notes_on_the_results": {"notes": ["At Ca1, a coarser mesh of k-points changes the gradient by 10%.", "At Ca2, a coarser mesh of k-points changes the gradient by 6%.", "At Pd and Ge, a coarser mesh of k-points may change the gradient by up to a quarter, or by 0.04 × 10²¹ V/m² where it is small."]}, "run_times": {"this_property": ["Our DFT code, r²SCAN single point with electric field gradients (12 atoms, 960 k-points): 11 s on 16 vCPUs (AMD EPYC).", "Our DFT code, r²SCAN single point with electric field gradients (12 atoms, 432 k-points): 21 s on 4 vCPUs (AMD EPYC).", "Together these used 4.3 vCPU-minutes."]}}